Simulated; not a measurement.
{"formula": "CoPSe", "space_group": "Pca2_1", "property": "spin–orbit splittings at the band edges", "method": {"name": "r²SCAN with spin–orbit coupling", "program": "dft", "known_error": "In our tests on 11 semiconductors with no atom heavier than tellurium, r²SCAN's split-off energies were typically 5% under the measured ones (in Carrier and Wei, arXiv:cond-mat/0403409), while its gaps are usually too narrow, and its spin splittings have had only one test against measurement (Sakano et al., arXiv:1205.3005)."}, "notes": ["The bands, and so the gap, were made self-consistent with spin–orbit coupling, with no atom moved.", "Coordinates of k are in the reciprocal axes of the conventional cell."], "structure": {"cell": {"a": 5.578, "b": 5.615, "c": 5.566}, "sites": [["Co", "4a", 0.0127, 0.2337, 0], ["P", "4a", 0.12, 0.1228, 0.3755], ["Se", "4a", 0.1176, 0.6371, 0.1126]], "relaxed_in": "r²SCAN", "starting_structure": "a calculated one from the Alexandria database"}, "values": {"r²SCAN_gap_without_the_coupling_eV": 1.07, "r²SCAN_gap_with_the_coupling_eV": 1.04, "valence_top_at": "near k = (0.38, 0.37, 0.01)", "conduction_bottom_at": "near k = (0, 0.1, 0)", "valence_spin_splitting_meV": 43, "conduction_spin_splitting_meV": 10}, "ground_state": {"method": "r²SCAN", "program": "dft", "energy_above_hull_meV_per_atom": 22, "magnetic_order": "none"}, "notes_on_the_results": {"notes": ["Without the coupling, neither edge is a threefold level that lies clear of the other bands, so no split-off energy is given.", "Spins at the valence edge: the band's two branches lie 43 meV apart. The edge is a valley away from the k-points at which time reversal makes them meet, so it has no linear coefficient.", "Spins at the conduction edge: the band's two branches lie 10 meV apart. The edge lies 0.117 Å⁻¹ from Γ, where time reversal makes them meet, and 30 meV lower than the band there. That is more than the splitting, so the edge has been moved by something else, and no linear coefficient describes it. Close to Γ the band's branches part by 2αk, with α of 0.24 eV Å along [0 1 0] and next to nothing across it, which doesn't count as the edge's.", "The remaining notes are on the crystal's structure and ground state.", "The crystal lies 22 meV per atom above another structure of this formula, one from the Materials Project in space group Pbca.", "At its size, the gap in r²SCAN is typically 20 to 40% too narrow, by our tests, and can be under half the real one."]}, "run_times": {"this_property": ["r²SCAN+SOC single point with band energies (12 atoms, 54 k-points, with a search for the band edges over many further k-points): 37 s on 16 vCPUs (AMD EPYC)."]}}